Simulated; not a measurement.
{"formula": "SrMg2PtAu", "space_group": "I4mm", "property": "Mössbauer parameters", "of": {"nucleus": "197Au"}, "method": {"name": "r²SCAN", "program": "dft", "known_error": "Those of linear gold(I) were 11 to 38% too small, and those of square-planar gold(III) up to 1.9 mm/s off, most of all where the measured one is near zero."}, "notes": ["Spin–orbit coupling is left out, which can move the gradients at and beside Pt and Au. In our tests it moved some heavy elements' by next to nothing, and Bi's in Bi₂Se₃ by over half.", "The line was fitted to shifts from −1.47 to +2.45 mm/s, so one outside that range may be further off."], "structure": {"cell": {"a": 4.319, "c": 12.112}, "sites": [["Sr", "2a", 0, 0, 0], ["Mg", "4b", 0, 0.5, 0.2403], ["Pt", "2a", 0, 0, 0.6106], ["Au", "2a", 0, 0, 0.3845]], "relaxed_in": "r²SCAN", "starting_structure": "a calculated one from the Open Quantum Materials Database"}, "values": {"sites": {"Au": {"isomer_shift_mm_per_s": null, "quadrupole_splitting_mm_per_s": -2.81, "Vzz_1e21_V_per_m2": -26.4, "asymmetry": 0, "Vzz_axis": "along c (towards a neighbouring Pt)"}}}, "ground_state": {"method": "r²SCAN", "program": "dft", "energy_above_hull_meV_per_atom": 10, "magnetic_order": "none"}, "notes_on_the_results": {"notes": ["The parameters are for atoms at rest. Velocities are for the γ ray of 77.3 keV. The splitting has the sign of eQVzz, for the ground level's tabulated quadrupole moment Q of +547 mb (Stone, IAEA, INDC(NDS)-0833, 2021).", "At Au the isomer shift comes out as +6.31 mm/s.", "By Löwdin's projections in the DFT code, Au's d orbitals hold 9.77 electrons, and dxy + dx²−y² − (dxz + dyz)/2 − dz² is +0.02, with z along the axis of Vzz. These counts move charge from anions to cations, so they compare only between sites with like neighbours, and to about 0.03 electron. A positive imbalance makes Vzz more positive, but uneven p orbitals, which aren't counted, often outweigh it.", "The isomer shift is against a source in Pt, from the density at the nucleus by a straight line that is fitted to the measured shifts of 12 sites. It misses those by nearly a fifth of their range, so the shift isn't given as a value."]}, "run_times": {"this_property": ["r²SCAN single point with electric field gradients (5 atoms, 4,000 k-points): 2.0 min on 4 vCPUs (Intel Xeon).", "r²SCAN single point with electric field gradients on a coarser k-mesh as a check (5 atoms, 1,728 k-points): 31 s on 4 vCPUs (Intel Xeon).", "r²SCAN single point (5 atoms, 800 k-points): 19 s on 4 vCPUs (AMD EPYC).", "Together these used 11 vCPU-minutes."]}}